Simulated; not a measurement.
{"formula": "Ni", "space_group": "Fm-3m", "property": "relaxed structure and ground state", "method": {"name": "vdW-DF3-opt2", "program": "VASP 6.6.1", "in_general": "The crystal is relaxed with density functional theory in VASP, a plane-wave PAW code, using vdW-DF3-opt2, a nonlocal van der Waals functional, with spin. DFT starts from a learned potential's guess (PET-MAD or PET-OMat) where that lies near the starting structure, and from the starting structure too where the guess goes far. A few collinear magnetic orders are tried wherever a moment survives, and the relaxation keeps the starting symmetry unless such an order lowers it. All this is at 0 K, for perfectly ordered crystals, without zero-point energy, spin–orbit coupling or a Hubbard U. VASP gives the energies, forces and stresses, and our own optimiser moves the atoms and the cell, with the stress corrected for the finite cutoff.", "caveats": ["This functional's exchange is a GGA's, which makes a magnetic insulator's gap far too narrow, or closes it. In our test rev-vdW-DF2 gave NiCl₂ 1.0 eV, where HSE06 gave 4.2."]}, "notes": ["This functional's exchange is a GGA's, which makes a magnetic insulator's gap far too narrow, or closes it. In our test rev-vdW-DF2 gave NiCl₂ 1.0 eV, where HSE06 gave 4.2."], "structure": {"cell": {"a": 3.491}, "sites": [["Ni", "4a", 0, 0, 0]], "relaxed_in": "vdW-DF3-opt2", "starting_structure": "a measured one from the Crystallography Open Database", "before_relaxation": {"space_group": "Fm-3m", "cell": {"a": 3.524}, "sites": [["Ni", "4a", 0, 0, 0]]}}, "values": {"volume_Å3_per_atom": 10.64, "density_g_per_cm3": 9.16, "formation_energy_eV_per_atom": 0.0, "band_gap_eV": 0.0, "magnetic_order": "ferromagnetic", "net_spin_moment_μB_per_formula_unit": 0.64, "largest_atomic_spin_moment_μB": 0.68}, "measured": ["Measured at 293 K: a = 3.524 Å (Suh et al., Journal of Materials Science, 1988; COD 9013024). The relaxed volume is 2.8% smaller."], "notes_on_the_results": {"notes": ["Relaxed Ni: space group Fm-3m, 1 atom in the primitive cell, 10.64 Å³ per atom, 9.16 g/cm³", "Neighbours: Ni has 12 Ni at 2.47 Å [cuboctahedron].", "Formation energy: 0.000 eV per atom, from ferromagnetic fcc Ni (space group Fm-3m).", "Magnetism: ferromagnetic, with a net moment of 0.64 μB per formula unit (μ₀M = 0.701 T). The moments within atomic spheres, whose radii are about 0.4 of each atom's shortest bond and so grow with it, are Ni 0.68 μB.", "This is the lowest state found from eight collinear starts. On the structure relaxed from parallel spins, rougher runs with fewer k-points give the states these energies in meV per Ni, by the share of Ni–Ni pairs that are opposed: parallel, 0; 1/4 at 2.47 Å (0.5 μB on Ni), +45; no moments, +53; half at 2.47 Å (0.2 μB on Ni), +56. With each relaxed and with the full k-points, the best other state lies 56 meV per Ni higher. An order that turns over less often, as with two layers up and two down, or unevenly, as with one spin in four, lies closer to parallel spins, at +45 meV per Ni in the rougher runs, but isn't counted as the best other state. The list leaves out further states, from +56 up.", "Band gap (vdW-DF3-opt2): none, so it is a metal. The density of states at the Fermi level, averaged over about 0.1 eV, is 1.69 per eV per atom. Its spin polarisation is 80%, in favour of the minority spin."]}, "run_times": {"this_calculation": ["VASP, vdW-DF3-opt2 single point, 10 runs (light settings): from 9 s (1 atom, 15×15×15 k-mesh) to 94 s (4 atoms, 1,024 k-points, spin-polarised) on 16 vCPUs, summing to 6.9 min.", "The learned potential PET-OMat, finite-difference Hessian to precondition DFT's relaxation, 3 runs (1 atom): 8 to 12 s each on 4 vCPUs (Intel Xeon), summing to 29 s.", "VASP, vdW-DF3-opt2 relaxation, 3 runs (1 atom, 3 steps): from 40 s (22×22×22 k-mesh) to 73 s (22×22×22 k-mesh, spin-polarised) on 16 vCPUs (AMD EPYC), summing to 2.6 min.", "VASP, vdW-DF3-opt2 single point with band energies (1 atom, 22×22×22 k-mesh, bands at 298 k-points, spin-polarised): 15 s on 16 vCPUs (AMD EPYC).", "Together these used 2.6 vCPU-hours."]}}